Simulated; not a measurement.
{"material": "Au2Ga", "space_group": "Cmc2_1 (36)", "method": "Plane-wave PAW DFT in our DFT code, on a perfect, fully ordered crystal, which may really be disordered, or stable only at another pressure or temperature. The main method, r²SCAN, relaxed it at 0 K within its space group, and searched its primitive cell for a lower electronic or magnetic state. Its Fermi surface is in r²SCAN, PBEsol, LAK (the meta-GGA of Lebeda, Aschebrock and Kümmel), HSE06 and r²SCAN with spin–orbit coupling, all from that structure and any moments, with no further search. Spin–orbit coupling is left out unless it's named. The interpolated bands were cut into sheets at a row of energies, for a thermal mean at 295 K, and Chambers's formula was summed over the electrons' semiclassical orbits on them, without magnetic breakdown. Except in any section on phonons, the scattering isn't calculated. Every state is assumed to have either the same mean free path λ or the same relaxation time, whose size then cancels from the weak-field Hall coefficient. In r²SCAN with spin–orbit coupling the sheets are the program's coarser ones, since the run with the usual ones failed. The Hall tensors for assumed scattering in r²SCAN with spin–orbit coupling, at 295 K, and any bands' parts of them, come instead from further runs, in which our own code summed the weak-field limit of Chambers's formula over the sheets' triangles, with no orbits. Those sheets were cut at the usual accuracy, though in r²SCAN with spin–orbit coupling without the program's optional refinement.", "definitions": "The Hall tensor R is that of E = (R B) × J, and is negative for electrons. Its mean is a third of its trace. The Hall density is 1/|eR|, from that mean, and counts the carriers only for a single round pocket. ρλ is the resistivity times an equal path, and its mean is that of the mean conductivity. The Hall mobility is the size of the mean R over the mean resistivity, so in an anisotropic metal it mixes directions. It's left out where the anisotropy is extreme, or puts it above the mobility for every choice of axes. The ballistic conductance is per area of the named plane. x lies along a, y in the plane of a and b, and z at right angles to both.", "tests": "Our tests, as shares of a Hall tensor's largest component (or of 0.5e-10 m³/C, if that is more), for assumed scattering: in the main method, finer meshes and sheets moved about 4,000 metals' tensors at 0 K by a median 0.3%, about one in 100 by over 10%, and the worst by 56%. Our own sum over the triangles stands in for the orbits where the usual sheets failed, where ρλ differs over tenfold between directions, or where the tensors at 0 and 295 K lie very far apart. In PBEsol, VASP with BoltzTraP2 repeated 131 cells of up to 8 atoms within a median 2.5% for equal paths and 5% for equal times, though a tenth were over about 20% off, and the worst 73%. The finer settings moved the mean transverse magnetoresistance at 100 T nm by a median 0.3% of itself and up to 20%, where it's over 0.001%. HSE06's k-mesh is twice as coarse as the others', and neither it nor the phonons' meshes were tested.", "lab_check": "Our Hall coefficients missed their lab check, which was fixed beforehand for equal paths. In 15 nonmagnetic compounds at room temperature, two of them silicides and none an aluminide, the main method's differed from the measured ones by a median 59%, with one sign wrong, and 5 of 14 elements' signs were wrong too. For equal times the compounds' differed by 57%, with no sign wrong. With the phonons' own scattering they differed by 39%, with no sign wrong, in the 14 that gave a value. Most of the measurements are of films or were read off figures, and three doubtful ones were left out. Other studies of three of our worst misses, which we looked for only afterwards, differ from those used by up to tenfold and lie nearer to ours, so these figures may overstate our errors up to twofold.", "series": ["The Au–Ga system: Hall coefficients"], "doubts": ["Some of these results are doubtful; see the notes after them."], "with_the_phonons'_scattering": "Its phonons weren't calculated, so its stability is unchecked too.", "Hall_coefficient_at_295_K_for_assumed_scattering_1e-10_m3_C": {"r²SCAN": {"equal_mean_free_paths": {"field along a": -2.58, "field along b": 5.19, "field along c": 8.36, "mean": 3.66}, "equal_relaxation_times": {"field along a": -3.39, "field along b": 2.0, "field along c": 4.13, "mean": 0.916}}, "PBEsol": {"equal_mean_free_paths": {"field along a": -2.72, "field along b": 5.05, "field along c": 8.59, "mean": 3.64}, "equal_relaxation_times": {"field along a": -3.37, "field along b": 2.23, "field along c": 5.41, "mean": 1.43}}, "LAK": {"equal_mean_free_paths": {"field along a": -2.66, "field along b": 5.02, "field along c": 7.67, "mean": 3.34}, "equal_relaxation_times": {"field along a": -3.38, "field along b": 1.94, "field along c": 2.53, "mean": 0.364}}, "HSE06": {"equal_mean_free_paths": {"field along a": -4.44, "field along b": 5.59, "field along c": 8.15, "mean": 3.1}, "equal_relaxation_times": {"field along a": -6.26, "field along b": 1.6, "field along c": 5.22, "mean": 0.19}}, "r²SCAN with spin–orbit coupling": {"equal_mean_free_paths": {"field along a": -3.33, "field along b": 3.05, "field along c": 8.04, "mean": 2.59}, "equal_relaxation_times": {"field along a": -4.63, "field along b": 0.453, "field along c": 4.01, "mean": -0.055}}}, "its_mean_for_equal_paths": {"sign": "All 5 methods with a value have it positive, though they share that assumption.", "range_across_methods_1e-10_m3_C": 1.07, "as_percent_of_their_mean_size": 33.0, "equal_times_give_the_opposite_sign_in": ["r²SCAN with spin–orbit coupling"]}, "from_that_mean": {"r²SCAN": {"sign": "as of holes", "Hall_density_1e22_per_cm3": 1.71, "Hall_density_per_atom": 0.294, "Hall_mobility_for_each_nm_of_path_cm2_V_s": 1.47}, "PBEsol": {"sign": "as of holes", "Hall_density_1e22_per_cm3": 1.72, "Hall_density_per_atom": 0.295, "Hall_mobility_for_each_nm_of_path_cm2_V_s": 1.47}, "LAK": {"sign": "as of holes", "Hall_density_1e22_per_cm3": 1.87, "Hall_density_per_atom": 0.321, "Hall_mobility_for_each_nm_of_path_cm2_V_s": 1.34}, "HSE06": {"sign": "as of holes", "Hall_density_1e22_per_cm3": 2.01, "Hall_density_per_atom": 0.346, "Hall_mobility_for_each_nm_of_path_cm2_V_s": 1.21}}, "by_band_in_r²SCAN_for_equal_paths": {"about": "The bands near the Fermi level, upwards in energy, but for those with next to no part. Two that a screw axis sticks together on a face of the zone count as one.", "bands": [{"percent_of_the_conductivity": 3.0, "part_of_the_mean_Hall_coefficient_1e-10_m3_C": 1.9}, {"percent_of_the_conductivity": 45.2, "part_of_the_mean_Hall_coefficient_1e-10_m3_C": 9.89}, {"percent_of_the_conductivity": 51.8, "part_of_the_mean_Hall_coefficient_1e-10_m3_C": -8.13}]}, "magnetoresistance": {"about": "The rise of the resistivity in a field, in % and to no finer than 0.001, for equal paths. It depends only on the field times the path. A mean is over fields and currents along x, y and z. These values have no lab check.", "transverse_mean": {"r²SCAN": {"100 T nm": 3.9, "1000 T nm": 97.0}, "PBEsol": {"100 T nm": 3.8, "1000 T nm": 97.0}, "LAK": {"100 T nm": 4.0, "1000 T nm": 97.0}, "HSE06": {"100 T nm": 3.8, "1000 T nm": 96.0}, "r²SCAN with spin–orbit coupling": {"100 T nm": 3.9, "1000 T nm": 96.0}}, "longitudinal_mean": {"r²SCAN": {"100 T nm": 2.0, "1000 T nm": 34.0}, "PBEsol": {"100 T nm": 2.0, "1000 T nm": 33.0}, "LAK": {"100 T nm": 2.0, "1000 T nm": 34.0}, "HSE06": {"100 T nm": 1.8, "1000 T nm": 31.0}, "r²SCAN with spin–orbit coupling": {"100 T nm": 1.9, "1000 T nm": 32.0}}, "in_r²SCAN_at_100_T_nm": {"field along x": {"current along x": 2.0, "current along y": 3.8, "current along z": 3.0}, "field along y": {"current along x": 3.6, "current along y": 2.2, "current along z": 3.7}, "field along z": {"current along x": 5.1, "current along y": 4.2, "current along z": 1.8}}}, "Fermi_surface": {"r²SCAN": {"rho_lambda_1e-16_ohm_m2": {"along a": 22.9, "along b": 24.8, "along c": 27.1, "mean": 24.8}, "mean_speed_1e5_m_s": 8.93, "ballistic_conductance_1e15_S_m2": {"(001)": 0.283, "(100)": 0.321, "(010)": 0.299, "(110)": 0.319, "(101)": 0.312, "(011)": 0.289, "(111)": 0.311}}, "PBEsol": {"rho_lambda_1e-16_ohm_m2": {"along a": 22.8, "along b": 24.6, "along c": 27.1, "mean": 24.7}, "mean_speed_1e5_m_s": 8.53, "ballistic_conductance_1e15_S_m2": {"(001)": 0.284, "(100)": 0.323, "(010)": 0.301, "(110)": 0.321, "(101)": 0.313, "(011)": 0.29, "(111)": 0.312}}, "LAK": {"rho_lambda_1e-16_ohm_m2": {"along a": 23.0, "along b": 25.1, "along c": 27.0, "mean": 24.9}, "mean_speed_1e5_m_s": 8.93, "ballistic_conductance_1e15_S_m2": {"(001)": 0.283, "(100)": 0.32, "(010)": 0.297, "(110)": 0.318, "(101)": 0.312, "(011)": 0.288, "(111)": 0.311}}, "HSE06": {"rho_lambda_1e-16_ohm_m2": {"along a": 22.8, "along b": 25.5, "along c": 29.3, "mean": 25.6}, "mean_speed_1e5_m_s": 9.91, "ballistic_conductance_1e15_S_m2": {"(001)": 0.267, "(100)": 0.319, "(010)": 0.292, "(110)": 0.317, "(101)": 0.308, "(011)": 0.274, "(111)": 0.307}}, "r²SCAN with spin–orbit coupling": {"rho_lambda_1e-16_ohm_m2": {"along a": 23.1, "along b": 25.9, "along c": 29.6, "mean": 25.9}, "mean_speed_1e5_m_s": 8.45, "ballistic_conductance_1e15_S_m2": {"(001)": 0.264, "(100)": 0.314, "(010)": 0.286, "(110)": 0.312, "(101)": 0.304, "(011)": 0.27, "(111)": 0.303}}}, "at_0_K": {"Hall_coefficient_1e-10_m3_C": {"r²SCAN": {"equal_mean_free_paths": {"field along a": -2.66, "field along b": 6.08, "field along c": 8.75, "mean": 4.06}, "equal_relaxation_times": {"field along a": -3.48, "field along b": 1.96, "field along c": 4.18, "mean": 0.889}}}, "largest_change_of_a_component_with_finer_meshes_and_sheets_in_r²SCAN": {"equal_mean_free_paths": {"1e-10_m3_C": 0.012, "percent_of_the_largest_component": 0.1}, "equal_relaxation_times": {"1e-10_m3_C": 0.019, "percent_of_the_largest_component": 0.5}}}, "copper_calculated_likewise": {"Hall_coefficient_at_295_K_1e-10_m3_C": {"with_the_phonons'_scattering": {"r²SCAN": -0.399, "PBEsol": -0.389, "RPBE": -0.477}, "equal_mean_free_paths": {"r²SCAN": -0.357, "PBEsol": -0.358, "LAK": -0.35, "HSE06": -0.375}, "equal_relaxation_times": {"r²SCAN": -0.452, "PBEsol": -0.453, "LAK": -0.444, "HSE06": -0.472}}, "transverse_magnetoresistance_at_100_T_nm_percent": {"r²SCAN": 0.027, "PBEsol": 0.027, "LAK": 0.027, "HSE06": 0.028}}, "structure_in_r²SCAN": {"conventional_cell": {"lengths_A": [3.3663, 17.8437, 6.8697], "angles_deg": [90.0, 90.0, 90.0]}, "primitive_vectors_A": [[1.6832, -8.9218, 0.0], [1.6832, 8.9218, 0.0], [0.0, 0.0, 6.8697]], "fractional_sites": [["Au", 0.9643, 0.0357, 0.9995], ["Au", 0.0357, 0.9643, 0.4995], ["Au", 0.8231, 0.1769, 0.4013], ["Au", 0.1769, 0.8231, 0.9013], ["Au", 0.6702, 0.3298, 0.5462], ["Au", 0.3298, 0.6702, 0.0462], ["Au", 0.5864, 0.4136, 0.1757], ["Au", 0.4136, 0.5864, 0.6757], ["Ga", 0.7902, 0.2098, 0.7714], ["Ga", 0.2098, 0.7902, 0.2714], ["Ga", 0.5592, 0.4408, 0.8033], ["Ga", 0.4408, 0.5592, 0.3033]]}, "notes_on_the_results": {"doubts": ["In r²SCAN its bands' parts of the mean Hall coefficient for equal paths nearly cancel, so unequal scattering could change even its sign."]}, "run_times": ["relaxation of the crystal in our DFT code, with no result as it ran out of memory: 834 s on 32 vCPUs (AMD EPYC 9755).", "r²SCAN relaxation of the crystal, with a search for lower electronic states, in our DFT code (12 atoms): 68 s on one H100.", "r²SCAN Fermi sheets at 295 K, with their orbits in a magnetic field, in our DFT code (12 atoms): 723 s on 16 vCPUs (AMD EPYC 9755).", "r²SCAN Fermi sheets at 0 K, with their orbits in a magnetic field, in our DFT code, 2 runs (12 atoms): 204 to 520 s each on 16 vCPUs (AMD EPYC 9755, Intel Xeon).", "PBEsol Fermi sheets at 295 K, with their orbits in a magnetic field, in our DFT code (12 atoms): 338 s on 16 vCPUs (Intel Xeon).", "LAK Fermi sheets at 295 K, with their orbits in a magnetic field, in our DFT code (12 atoms): 278 s on 16 vCPUs (AMD EPYC).", "HSE06 Fermi sheets at 295 K, with their orbits in a magnetic field, in our DFT code (12 atoms): 1,688 s on 16 vCPUs (Intel Xeon).", "r²SCAN with spin–orbit coupling Fermi sheets at 295 K, with their orbits in a magnetic field, in our DFT code, in which at least one calculation stopped for want of memory, 2 runs: 226 to 445 s each on 16 vCPUs (AMD EPYC, AMD EPYC 9755).", "r²SCAN with spin–orbit coupling Fermi sheets at 295 K, with their orbits in a magnetic field, in our DFT code (12 atoms): 186 s on 32 vCPUs (AMD EPYC).", "r²SCAN with spin–orbit coupling Fermi sheets at 295 K, for the sum over their triangles, in our DFT code, in which at least one calculation stopped for want of memory: 511 s on 16 vCPUs (Intel Xeon).", "r²SCAN with spin–orbit coupling Fermi sheets at 295 K, for the sum over their triangles, in our DFT code (12 atoms): 485 s on 32 vCPUs (Intel Xeon)."]}